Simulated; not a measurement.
{"formula": "K3Na(SeO4)2", "space_group": "C2/c", "property": "elastic stiffness", "method": {"name": "r²SCAN, from the stresses under strains of about 1% with the atoms relaxed, at 0 K", "program": "dft", "known_error": "In our tests of r²SCAN on semiconductors and insulators without moments, the bulk modulus was typically 6% from the measured one (167 crystals), and the shear modulus 4%, mostly too high (57)."}, "notes": ["The constants are the independent ones, in Voigt's notation, with x along a and y in the plane of a and b.", "The first three moduli are a polycrystal's, as Hill's means of Reuss's and Voigt's bounds, and they give the sound speeds and the Debye temperature. The hydrostatic bulk modulus is a single crystal's, in the limit of zero pressure. The minimum conductivity is Cahill's estimate of what vibrations alone would carry in the same solid fully disordered, at high temperature, and isn't the crystal's.", "An elastically stable crystal can still have unstable vibrations.", "The remaining notes are on the crystal's structure and ground state.", "The gap in r²SCAN is typically 20 to 30% too narrow, by our tests."], "values": {"bulk_modulus_GPa": 33.7, "shear_modulus_GPa": 20.7, "young_modulus_GPa": 51.6, "poisson_ratio": 0.24, "elastically_stable": true, "elastic_constants_GPa": {"C11": 59.8, "C12": 25.1, "C13": 12.0, "C22": 63.9, "C23": 14.7, "C33": 77.0, "C44": 17.8, "C55": 16.3, "C66": 22.8, "C15": 2.6, "C25": 0.6, "C35": 1.1, "C46": 0.3}, "density_g_per_cm3": 3.19, "hydrostatic_bulk_modulus_GPa": 33.6, "bulk_modulus_bounds_GPa": [33.6, 33.8], "shear_modulus_bounds_GPa": [20.1, 21.3], "universal_anisotropy_index": 0.3, "bulk_over_shear_modulus": 1.63, "young_moduli_along_x_y_z_GPa": [49.1, 52.1, 72.8], "linear_compressibilities_along_x_y_z_per_TPa": [11.1, 9.12, 9.56], "longitudinal_sound_speed_km_per_s": 4.38, "transverse_sound_speed_km_per_s": 2.55, "mean_sound_speed_km_per_s": 2.83, "debye_temperature_K": 335, "minimum_lattice_thermal_conductivity_W_per_m_K": 0.84}, "structure": {"cell": {"a": 10.098, "b": 5.859, "c": 15.001, "beta": 89.83}, "sites": [["K", "4e", 0, 0.0499, 0.25], ["K", "8f", 0.1714, 0.4793, 0.587], ["Na", "4a", 0, 0, 0], ["Se", "8f", 0.1633, 0.4853, 0.8636], ["O", "8f", 0.0837, 0.2452, 0.8845], ["O", "8f", 0.0853, 0.3046, 0.4158], ["O", "8f", 0.1708, 0.4567, 0.2574], ["O", "8f", 0.1865, 0.0327, 0.0933]], "relaxed_in": "r²SCAN", "starting_structure": "a measured one from the Crystallography Open Database"}, "ground_state": {"method": "r²SCAN", "program": "dft", "energy_above_hull_meV_per_atom": 0, "magnetic_order": "none"}, "run_times": {"this_property": ["r²SCAN relaxation in a fixed cell for the elastic constants, 9 runs (28 atoms, 42 k-points): from 9 s (4 steps) to 63 s (5 steps) on 16 vCPUs, summing to 6.5 min."]}}